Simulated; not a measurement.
{"formula": "HoNiBi", "space_group": "F-43m", "property": "Seebeck coefficient against doping and temperature", "of": {"carriers": "electrons"}, "method": {"name": "Boltzmann equation at a constant relaxation time, on r²SCAN's bands with spin–orbit coupling", "program": "VASP 6.6.1 and BoltzTraP2 26.3.1", "known_error": "In our tests on 18 doped crystals with gaps under 1 eV in r²SCAN, it missed 76 measured coefficients by 24 μV/K in the median, and nine in ten by under 100."}, "notes": ["The bands are VASP's, with its own PAW files, since our DFT code can't give spin–orbit coupling with the PAW files that we made to hold 4f in the core. So their gap without the coupling can differ from the ground state's.", "BoltzTraP2 interpolated the bands from 204 k-points that symmetry leaves distinct, and misses further points near the edges by about 2 meV.", "In an intermetallic compound of a transition metal, HSE06 can make the gap far too wide.", "Each mass is that of one parabolic band with as many electrons and the same conductivity or Seebeck coefficient. Those are of the electrons alone, and count the undoped crystal's own among them.", "While one sign of carrier conducts, the coefficient depends on how the relaxation time changes with energy, and not on its length. The second set of values has scattering in proportion to the density of states, which in doped crystals missed measurements by more, nearly always falling short, and sometimes had the wrong sign.", "Doping only moves the Fermi level in the static crystal's bands, which is crude at 10²¹ per cm³. Phonon drag and polarons are left out, and whether the crystal can be so doped or so heated isn't calculated.", "The remaining notes are on the crystal's structure and ground state.", "Ho is calculated as trivalent, with its 4f electrons held in the core, so their moment and levels are left out. Its PAW file is pslibrary's, regenerated with an added f projector that was set by agreement with VASP.", "Without spin–orbit coupling, the gap in r²SCAN of a compound of Pb, Bi or Po can be far wider than the real one, as it is in PbTe and Bi₂Te₃.", "The ground state's values with spin–orbit coupling are our DFT code's without it, plus the changes that VASP finds in r²SCAN, since our DFT code can't add it with our PAW files that hold 4f electrons in the core."], "caution": "Some of these results are doubtful; see the notes after them.", "values": {"net_doping_per_cm3": [1e+18, 1e+19, 1e+20, 1e+21], "seebeck_coefficient_microvolt_per_K": {"300 K": [-404, -413, -219, -59], "600 K": [-13, -148, -278, -107], "900 K": [-20, -51, -230, -143]}, "seebeck_coefficient_with_scattering_by_density_of_states_microvolt_per_K": {"300 K": [86, -375, -199, -46], "600 K": [192, 136, -211, -86], "900 K": [129, 119, -46, -114]}, "conductivity_over_relaxation_time_1e18_per_ohm_m_s": {"300 K": [0.056, 0.41, 4.2, 47], "600 K": [1.1, 1.1, 4.6, 46], "900 K": [4.0, 4.0, 5.9, 46]}, "undoped_seebeck_coefficient_microvolt_per_K": {"300 K": 59, "600 K": 3, "900 K": -17}, "undoped_seebeck_coefficient_with_scattering_by_density_of_states_microvolt_per_K": {"300 K": 377, "600 K": 195, "900 K": 130}, "undoped_conductivity_over_relaxation_time_1e18_per_ohm_m_s": {"300 K": 0.042, "600 K": 1.1, "900 K": 4.0}, "undoped_carriers_of_each_sign_per_cm3": {"300 K": 3.9e+17, "600 K": 1e+19, "900 K": 3.8e+19}, "fermi_level_above_the_conduction_band_bottom_eV": {"300 K": [-0.12, -0.07, 0.0, 0.15], "600 K": [-0.17, -0.15, -0.05, 0.15], "900 K": [-0.19, -0.18, -0.11, 0.13]}, "conductivity_mass_in_electron_masses": {"300 K": [0.69, 0.69, 0.66, 0.61], "600 K": [0.64, 0.64, 0.63, 0.61], "900 K": [0.62, 0.62, 0.62, 0.61]}, "seebeck_mass_in_electron_masses": {"300 K": [2.6, 2.6, 2.4, 2.0], "600 K": [2.2, 2.2, 2.2, 2.0], "900 K": [2.1, 2.1, 2.0, 1.9]}, "highest_power_factor_over_relaxation_time_1e10_W_per_m_K2_s": {"300 K": 23, "600 K": 57, "900 K": 95}, "doping_at_that_power_factor_per_cm3": {"300 K": 2e+20, "600 K": 6e+20, "900 K": 1e+21}, "seebeck_coefficient_at_that_power_factor_microvolt_per_K": {"300 K": -147, "600 K": -145, "900 K": -143}, "gap_of_these_bands_eV": 0.24}, "structure": {"cell": {"a": 6.407}, "sites": [["Ho", "4a", 0, 0, 0], ["Ni", "4c", 0.25, 0.25, 0.25], ["Bi", "4b", 0.5, 0.5, 0.5]], "relaxed_in": "r²SCAN", "starting_structure": "a calculated one from the Materials Project"}, "ground_state": {"method": "r²SCAN", "program": "our DFT code", "energy_above_hull_meV_per_atom": 0, "magnetic_order_without_4f_moments": "none"}, "notes_on_the_results": {"notes": ["The undoped crystal's own electrons and holes change the coefficient by 10 μV/K or more up to 10¹⁸ per cm³ at 300 K, up to 10²⁰ at 600 K and up to 10²⁰ at 900 K, and the second set's often at heavier doping and lower temperature too. Those values hang on the gap, and on giving electrons and holes the same relaxation time. In our DFT code and without spin–orbit coupling, HSE06 gives these bands a gap of 0.30 eV.", "The bands have a gap of 0.24 eV, against a gap of 0.30 eV without spin–orbit coupling. The 4f electrons of Ho are held in the core. That leaves out their moments, which would scatter the carriers, and their levels, which may lie in the gap and trap them.", "Within 0.3 eV of their bottom, the conduction bands have minima at X (3 valleys). Valleys with a barrier of under 15 meV between them count as one.", "The undoped values hang on the gap, and the coefficient above all on the assumption that electrons and holes have the same relaxation time. At 900 K the two sets disagree even in its sign, so the bands alone don't settle it.", "The highest power factor is sought among the dopings of 10¹⁷ to 10²¹ per cm³ that give the coefficient the carriers' own sign, and leave the Fermi level within 0.5 eV of the gap. At 900 K it is still rising at one of those limits.", "The remaining notes are on the crystal's structure and ground state.", "The ground state's band edges weren't searched for again with spin–orbit coupling, so its gap with that may be too wide."]}, "run_times": {"this_property": ["VASP, r²SCAN single point, 2 runs (3 atoms): 23 s (4×4×4 k-mesh, light settings) and 69 s (7×7×7 k-mesh) on 4 vCPUs (AMD EPYC).", "VASP, r²SCAN single point with band energies (3 atoms, 7×7×7 k-mesh, bands at 79 k-points): 1.9 min on 4 vCPUs (AMD EPYC).", "VASP, r²SCAN+SOC single point with band energies, 4 runs (3 atoms, 7×7×7 k-mesh): from 11 min (bands at 29 k-points) to 27 min (bands at 97 k-points) on 4 vCPUs, summing to 84 min.", "BoltzTraP2, band interpolation and Boltzmann transport (3 atoms, 10 bands, 204 irreducible k-points): 17 s on 4 vCPUs (AMD EPYC).", "BoltzTraP2, band interpolation and search for valleys (3 atoms, 10 bands, 204 irreducible k-points): 14 s on 4 vCPUs (AMD EPYC).", "Together these used 5.8 vCPU-hours."]}}